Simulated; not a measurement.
{"formula": "Ti4AsN3", "space_group": "P6_3/mmc", "property": "plasma frequency and Fermi velocity", "method": {"name": "r²SCAN", "program": "The DFT code and BoltzTraP2 26.3.1", "known_error": "In our tests on 28 metals, its plasma frequencies missed the measured ones by 13% in the median and were mostly too high, most of all in the magnets Fe and FeSn, at 1.7 and 2.6 times the measured."}, "notes": ["BoltzTraP2 interpolated the bands from 11160 irreducible k-points. The sums over the Fermi surface are at 300 K, without spin–orbit coupling. The plasma frequency is Drude's, unscreened. All electrons are taken to have one mean free path λ, which isn't calculated. Correlations that make electrons heavier are left out."], "values": {"plasma_frequency_eV": 2.79, "rms_fermi_velocity_1e5_m_per_s": 3.22, "resistivity_times_mean_free_path_1e-16_ohm_m2": 22.5, "lowest_plasma_frequency_eV": 2.76, "highest_plasma_frequency_eV": 2.85, "resistivity_times_mean_free_path_along_best_axis_1e-16_ohm_m2": 22.4, "resistivity_times_mean_free_path_along_worst_axis_1e-16_ohm_m2": 22.6}, "structure": {"cell": {"a": 3.075, "c": 21.598}, "sites": [["Ti", "4e", 0, 0, 0.1632], ["Ti", "4f", "1/3", "2/3", 0.0574], ["As", "2c", "1/3", "2/3", 0.25], ["N", "2a", 0, 0, 0], ["N", "4f", "1/3", "2/3", 0.6112]], "relaxed_in": "r²SCAN", "starting_structure": "a calculated one from the Open Quantum Materials Database"}, "ground_state": {"method": "r²SCAN", "program": "dft", "energy_above_hull_meV_per_atom": 69, "magnetic_order": "none"}, "notes_on_the_results": {"notes": ["The plasma frequency is 2.76 eV in the ab plane and 2.85 along c, with a root mean square of 2.79. On their own k-mesh, these sums have 0.32 states per eV and atom at the Fermi level.", "The resistivity times λ is 22.4 × 10⁻¹⁶ Ω m² in the ab plane and 22.6 along c, with a harmonic mean of 22.5."]}, "run_times": {"this_property": ["r²SCAN single point with band energies, 26 runs (16 atoms, 338 k-points): from 9 s (bands at 54 k-points) to 43 s (bands at 1,116 k-points) on 16 vCPUs (AMD EPYC), summing to 13 min.", "BoltzTraP2, band interpolation and Boltzmann transport, 5 runs (16 atoms): from 6 s (13 bands, 54 irreducible k-points) to 35 s (13 bands, 1,600 irreducible k-points) on 4 vCPUs (AMD EPYC), summing to 62 s.", "BoltzTraP2, band interpolation and Boltzmann transport, 2 runs (16 atoms): 2.1 min (14 bands, 4,417 irreducible k-points) and 14 min (13 bands, 11,160 irreducible k-points) on 32 vCPUs (AMD EPYC).", "Together these used 12 vCPU-hours."]}}